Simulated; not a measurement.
{"formula": "LaAu4Ge2", "space_group": "Cmmm", "property": "optical response and colour of a metal", "method": {"name": "r²SCAN", "program": "dft", "known_error": "In our tests on 21 metals, its reflectance near 633 nm missed the measured one by 4 percentage points in the median, but by 19 to 28 in copper, TiN and AuAl₂, and in an earlier test by 38 in VN."}, "notes": ["The spectrum is that of independent particles, without local fields or spin–orbit coupling. The free electrons' damping isn't calculated, but taken as 0.1 eV. The transitions between bands are smeared by 0.1 eV, and their lifetimes, which would smooth peaks and dips, are left out.", "A reflectance is a flat surface's at normal incidence, and the colour is that of its mirror reflection in daylight. They and ε are means over polarisations. The film is free-standing and has that mean ε, and the sunlight is AM1.5G. The sphere is far smaller than the wavelength, and a value for a range is a mean over photon energy.", "r²SCAN puts the filled d bands of Au too high, so any transitions from them begin too low, in a true metal by some tenths of an eV. r²SCAN misplaces the f levels of La, so the transitions from or to them are unreliable.", "The lowest plasmon is taken as the first energy at which ε₁ rises through zero with an ε₂ under 2, or under 5 if that zero is sharp. The strongest peak of energy loss can lie far higher. Over 8 eV ε₁ often grazes zero, so the plasmon can be many eV wide, and another zero could have counted. Its energy hasn't been tested against measurement."], "values": {"unscreened_plasma_energy_of_free_electrons_eV": 5.44, "least_unscreened_plasma_energy_over_polarisations_eV": 5.14, "polarisation_of_plasmon_and_onset": "along b", "lowest_plasmon_eV": 12.49, "interband_onset_eV": null, "reflectance_percent": {"450 nm": 51, "550 nm": 56, "633 nm": 55, "650 nm": 56}, "permittivity_at_633_nm": {"ε1": -2.9, "ε2": 16}, "interband_ε2": {"0.5 eV": 43, "0.75 eV": 41, "1 eV": 33, "1.25 eV": 25, "1.5 eV": 19, "2 eV": 16, "3 eV": 13, "5 eV": 6.5}, "plasmonic_quality_−ε1/ε2_at_633_nm": 0.18, "colour_CIELAB": {"L*": 79, "a*": -2, "b*": 4, "C*": 4}, "sunlight_absorbed_by_an_opaque_piece_percent": 38, "daylight_through_a_10_nm_film_percent": 27, "width_of_hyperbolic_range_eV": 0.0, "absorption_of_a_small_sphere_in_water_um2_per_um3": {"400 to 700 nm": 18, "700 to 1350 nm": 5.6}, "mean_interband_ε2_from_800_to_2500_nm": 32}, "structure": {"cell": {"a": 4.5, "b": 13.901, "c": 4.494}, "sites": [["La", "2a", 0, 0, 0], ["Au", "4i", 0, 0.3187, 0], ["Au", "4j", 0, 0.178, 0.5], ["Ge", "4j", 0, 0.4098, 0.5]], "relaxed_in": "r²SCAN", "starting_structure": "a calculated one from the Alexandria database"}, "ground_state": {"method": "r²SCAN", "program": "dft", "energy_above_hull_meV_per_atom": 13, "magnetic_order": "none"}, "notes_on_the_results": {"notes": ["The free electrons' plasma energy is 5.44 eV (5.4 along a, 5.7 along b and 5.1 along c). The plasmon is given for light polarised along b, where the crystal conducts best. That polarisation's ε₁ first rises through zero at 5.07 eV, but with an ε₂ of 6.4 that is too damped to count as a plasmon. The lowest zero that is sharp, or has little loss, is the plasmon at 12.49 eV.", "For light polarised along b, the ε₂ of the transitions between bands is already over 1 at 0.3 eV, the lowest energy that is looked at, so no onset is given. A clear window, in which it stays under 1 just above the plasmon, is looked for only where the plasmon lies under 5 eV.", "At 633 nm, by axis, ε is −0.07 + 16i along a, −10 + 16i along b and 1.4 + 17i along c. Depending on the polarisation, it reflects 50% along a, 65% along b and 49% along c, a contrast of 16 points.", "The absorption of a small sphere of it in water has no strong, clear peak between 0.5 and 5 eV, but rises to 72 μm² per μm³ by 5 eV. The sphere's plasmon needs ε₁ near −3.5 and a small ε₂.", "From 1.86 eV to 2.28 eV, ε₁ is negative for one polarisation and positive for another, and that is the widest of several such stretches. But to count as hyperbolic it has to be larger in size than ε₂ in both, and no such range is 0.05 eV wide. Within that stretch it comes nearest at 2.08 eV, where ε is 0.94 + 18i along a, −9.0 + 15i along b and 2.6 + 17i along c."]}, "run_times": {"this_property": ["r²SCAN single point with independent-particle optics (7 atoms, 400 k-points, 100-point k-mesh for the optics, 112 bands, k·p interpolation between the k-points): 66 s on 4 vCPUs (AMD EPYC)."]}}